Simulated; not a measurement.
{"formula": "Y2Co5B2", "space_group": "Cmcm", "property": "magnetic ground state among collinear orders", "method": {"name": "r²SCAN", "program": "dft", "known_error": "On metals of V to Ni other than oxides and halides in our tests, it told rightly whether a magnet has a net moment or is an antiferromagnet in 82 of 96, made strong magnets' net moments 14% too large on average, and gave moments to 13 of 22 that have no magnetic order. Its competing phases and elements may have used any of our builds. Put on one zero, their energies agreed within 0.13 meV per atom in nine of ten, but about one magnetic run in fifty ended in another state."}, "notes": ["The moments are spins alone, and a site's is that within a sphere whose radius is about 0.4 of its atom's shortest bond.", "A label such as Y2 counts that element's sites, in the structure's order.", "Moments that are too large can reverse the polarisation's sign, as they do in iron.", "r²SCAN puts the magnetic metals Cr, Fe and Co too low in energy beside many of their compounds, so one that has been made can seem unstable, most of all where that element is among its competing phases.", "In our tests r²SCAN made most magnetic metals' net moments too large, a few by over half. A weak moment can be several times too large, and even a large one may not be real."], "caution": "Some of these results are doubtful; see the notes after them.", "structure": {"cell": {"a": 5.028, "b": 8.897, "c": 19.811}, "sites": [["Y", "8f", 0, 0.3173, 0.1759], ["Y", "8f", 0, 0.3329, 0.0226], ["Co", "4a", 0, 0, 0], ["Co", "4c", 0, 0.8181, 0.25], ["Co", "8f", 0, 0.177, 0.6077], ["Co", "8g", 0.2495, 0.5694, 0.25], ["Co", "16h", 0.2469, 0.0691, 0.1042], ["B", "8f", 0, 0.0147, 0.6775], ["B", "8f", 0, 0.3468, 0.6753]], "relaxed_in": "r²SCAN", "starting_structure": "a guess, made by putting other elements into another crystal's structure, and relaxing or resizing it with learned potentials"}, "values": {"magnetic_order": "ferrimagnetic", "kind_of_order_is_decided_in_this_method": false, "net_moment_μB_per_formula_unit": 1.8, "magnetisation_T": 0.19, "site_moments_μB": {"Y2": -0.12, "Y1": -0.03, "Co1": 1.6, "Co2": -0.4, "Co4": 0.22, "Co3": -0.69, "Co5": 1.08}, "spin_polarisation_at_fermi_level_percent": -25, "list_of_orders": [{"order": "parallel spins", "energy_meV_per_magnetic_atom": 0}, {"order": "spins opposed in none of the Co–Co pairs at 2.52 Å, none at 2.53 Å, none at 2.55 Å and all at 5.78 Å", "energy_meV_per_magnetic_atom": 0.5}, {"order": "spins opposed in none of the Co–Co pairs at 2.52 Å, none at 2.53 Å, 2/3 at 2.55 Å and none at 5.78 Å", "energy_meV_per_magnetic_atom": 3.1}, {"order": "parallel spins on Co with the smaller Co opposed", "energy_meV_per_magnetic_atom": 9.2}, {"order": "the ground state's order (spins opposed in 2/3 of the Co–Co pairs at 2.52 Å, 1/3 at 2.53 Å, 2/3 at 2.55 Å and none at 5.78 Å)", "energy_meV_per_magnetic_atom": 12.2}]}, "ground_state": {"method": "r²SCAN", "program": "dft", "energy_above_hull_meV_per_atom": 71}, "notes_on_the_results": {"notes": ["By their coarse meshes of k-points, the list's energies can be several meV off.", "The polarisation is averaged over about 0.1 eV, and is negative since it favours the minority spin.", "The crystal's relaxation began in space group P6_3/mmc with 36 atoms in the primitive cell, and didn't keep that symmetry.", "The magnetic order is undecided, since the lowest states are too close to rank with confidence. One of them has opposed spins and no net moment, and the values are for another. Spins are parallel out to 2.49 Å, and opposed in all of the Co3–Co5 pairs at 2.52 Å and in none of the Co5–Co5 pairs at 2.54 Å. That leaves out the Co atoms with smaller moments.", "No state is clearly lower than this one, of those found from 47 collinear starts. The list's distances and energies, per magnetic atom, are from rougher runs with fewer k-points, on the structure relaxed from parallel spins. With the two compared states relaxed and with the full k-points, this state lies 5.8 meV per magnetic atom below parallel spins. The list leaves out further states, from +11.4 up. The atoms that count as magnetic here are 7/10 of the Co.", "This order ends lower than in the list, after a relaxation that strains the crystal by up to 1.3% and shifts atoms by up to 0.14 Å."]}}